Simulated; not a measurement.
{"subject": "Segregation of Ge in place of Al to the Σ3 (111)[1-10] symmetric tilt boundary of RhAl (CsCl type)", "series": ["Guests in place of Al at the Σ3 (111)[1-10] symmetric tilt boundary of RhAl (CsCl type), in which the guest changes", "Ge in place of Al at the grain boundaries of RhAl (CsCl type), in which the boundary changes"], "method": "Plane-wave PAW r²SCAN, at a cutoff of 450 eV, with no spin–orbit coupling, zero-point energy or entropy. The periodic cell has 112 sites and one guest for every 0.61 nm² of the boundary, 8.4 Å from its images. Its size is fixed, and its second boundary, whose atoms are held, is 12.4 Å away. The learned potential PET-MAD proposed forms at the boundary from 24 starts. r²SCAN relaxed 2 of those forms, mostly the likeliest to be lowest. The perfect crystal, in a cell of 128 sites, was searched likewise. Throughout, the perfect crystal included, the guest replaces one Al atom. It may prefer another sort of site, which isn't compared here. A guest beside a vacancy wasn't tried, and a large one may lie lower there. Relaxations ran to 0.015 eV/Å, looser than the program's default, on 6 k-points with a Gaussian smearing of 0.25 eV. Each energy is a single point on 39 k-points, at a smearing of 0.15 eV, with a search for lower electronic states, extrapolated to no smearing. In those the program solves a few k-points and interpolates to the rest, which isn't its default, and the search's trials take a coarser mesh. The other cells' meshes are about as dense. The other methods are such single points on r²SCAN's lowest structures, scaled to their own volume of RhAl: PBEsol (360 eV, lengths × 0.9977) and RPBE (360 eV, lengths × 1.0142). Neighbours are an element's atoms up to 1.25 times as far as its nearest. A Bader charge is left out where the program warned that the basins are ill-defined. A segregation energy is a form's energy less that of the guest's lowest form in the perfect crystal, so a negative one means that the boundary binds it. Whether the guest would dissolve or precipitate isn't tested.", "known_errors": "In our tests on 6 cases in conducting compounds, twice the area moved the lowest segregation energy by 0.03 eV on average (3% of the mean size, and at most 0.05 eV), and the change in the work of separation by 0.02 eV on average (2% of the mean size, and at most 0.03 eV). Harder searches on other potentials found a form over 0.05 eV lower, in the bulk or at the boundary, in 1 of 20 random cases, and on the faces in 1 of 20. The wider cells were of NiAl, RuAl and TiN, the searches were in those, ZrN and TaN, and neither had a silicide or an antisite.", "lab_check": "Too few measurements could be compared to pass or fail our segregation energies in conducting compounds. Against the only one, a loosely measured free energy in NiAl, r²SCAN bound the guest too strongly, by 438% of the measured size.", "clean_boundary": {"method": "r²SCAN", "crystal": "CsCl type", "sigma": 3, "disorientation_deg": 60.0, "energy_J_m2": 1.667, "excess_volume_A": 0.4, "work_of_separation_J_m2": 3.26, "roomiest_hole_radius_A": 2.08, "roomiest_hole_radius_in_the_bulk_A": 1.67, "repeat_in_coincidence_cells": 1, "found_by": "A search of 989 trials on interatomic potentials, ranked by the learned PET-MAD, varied the grains' slide, the boundary's number of atoms and its repeat, at the crystal's composition. r²SCAN relaxed the lowest candidates, and this is the lowest of those that ended soundly, or the simplest that ties with it."}, "in_the_perfect_crystal": [{"form": "in place of Al", "r²SCAN": {"site_without_the_guest": {"neighbours": "8 Rh at a mean 2.58 Å and 6 Al at a mean 2.98 Å", "Voronoi_volume_A3": 13.2}, "guest_to_neighbours_A": {"Rh": [2.56, 2.56, 2.56, 2.56, 2.56, 2.56, 2.56, 2.56], "Al": [3.01, 3.01, 3.01, 3.01, 3.01, 3.01]}, "guest_Voronoi_volume_A3": 13.1, "largest_move_of_the_host_A": 0.03, "guest_Bader_charge_e": 0.38}}], "at_the_boundary": [{"form": "in place of Al, 1.2 Å from the plane (the roomiest site)", "such_places_per_nm2": 13.02, "r²SCAN": {"site_without_the_guest": {"neighbours": "4 Al at a mean 2.75 Å and 7 Rh at a mean 2.60 Å", "Voronoi_volume_A3": 13.6}, "guest_to_neighbours_A": {"Al": [2.42, 2.91, 2.91, 2.91], "Rh": [2.48, 2.53, 2.53, 2.53, 2.69, 2.69, 2.7]}, "guest_Voronoi_volume_A3": 13.6, "largest_move_of_the_host_A": 0.04, "segregation_energy_eV": -0.85}}, {"form": "in place of Al, 2.7 Å from the plane (the tightest site)", "such_places_per_nm2": 13.02, "r²SCAN": {"site_without_the_guest": {"neighbours": "8 Rh at a mean 2.61 Å and 6 Al at a mean 2.93 Å", "Voronoi_volume_A3": 13.3}, "guest_to_neighbours_A": {"Rh": [2.51, 2.51, 2.51, 2.62, 2.62, 2.62, 2.67, 2.69], "Al": [2.87, 2.87, 2.87, 3.06, 3.06, 3.06]}, "guest_Voronoi_volume_A3": 13.3, "largest_move_of_the_host_A": 0.05, "segregation_energy_eV": -0.18}}], "lowest_form": {"segregation_energy_eV": {"r²SCAN": -0.85, "PBEsol": -0.77, "RPBE": -0.75}, "agreement": "The methods agree on the sign. In r²SCAN, PBEsol and RPBE the boundary binds the guest. They span 0.10 eV, or 12% of the largest."}, "cohesion": {"method": "The cell is parted at a weak cut, though not the weakest, by 13 Å of vacuum, with a dipole correction, and relaxed. The change in the work of separation is the guest's energy on the faces less that in its lowest form at the boundary (Rice and Wang's measure), so a positive one strengthens it and a negative one embrittles it. This is ideal brittle parting, with no plasticity, and it matters only as far as the guest gathers there. r²SCAN relaxed 3 of the potential's forms on the faces.", "lab_check": "Too few measurements could be compared to pass or fail our changes to cohesion in conducting compounds. r²SCAN had the right sign for 0 of 2 guests that mechanical tests find to strengthen NiAl's boundaries, or for 2 of 2 with the guest left where the cut finds it. No other compound was checked.", "doubts": ["Some of these results are doubtful; see the notes after them."], "with_the_guest_in_its_lowest_form_on_or_just_under_either_face": {"form": "in place of Al, in the outermost plane of a face that ends in Al", "r²SCAN": {"site_without_the_guest": {"neighbours": "4 Rh at a mean 2.57 Å and 3 Al at a mean 2.86 Å"}, "guest_to_neighbours_A": {"Rh": [2.59, 2.59, 2.59, 2.62], "Al": [2.91, 2.91, 2.91]}, "largest_move_of_the_host_A": 0.03, "guest_Bader_charge_e": 0.11, "change_in_work_function_eV": 0.06, "segregation_energy_eV": -1.94}, "change_in_work_of_separation_eV_per_guest": {"r²SCAN": -1.09, "PBEsol": -0.98, "RPBE": -1.08}, "at_this_coverage": {"r²SCAN": {"J_m2": -0.28, "percent_of_the_clean_work": -8.7}}, "agreement": "The methods agree on the sign. In r²SCAN, PBEsol and RPBE it lowers the work of this parting, which may not be the easiest. They span 0.11 eV, or 10% of the largest."}, "with_the_guest_left_where_that_cut_finds_it": "the same form", "notes_on_the_results": {"doubts": ["So its faces are metastable, and the value of a guest that disturbs them is unsure by up to about 0.3 eV."]}}, "structure": {"about": "The lowest form at the boundary, relaxed in r²SCAN, in Å, from the guest outwards. The boundary is normal to z.", "cell": [[8.425, 0.0, 0.0], [4.212, 7.296, 0.0], [0.0, 0.0, 24.867]], "atoms": "Ge 0.00 0.00 0.00; Al 0.00 0.00 2.42; Rh 0.00 0.00 -2.48; Rh 0.00 -2.41 -0.77; Rh -2.09 1.21 -0.77; Rh 2.09 1.21 -0.77; Rh -2.10 -1.21 1.18; Rh 2.10 -1.21 1.18; Rh 0.00 2.43 1.18; Al -2.13 -1.23 -1.56; Al 2.13 -1.23 -1.56; Al 0.00 2.46 -1.56; Rh 0.00 -2.43 3.12; Rh -2.10 1.22 3.12; Rh 2.10 1.22 3.12; Al 0.00 -2.43 -3.31; Al -2.11 1.22 -3.31; Al 2.11 1.22 -3.31; Al 4.21 0.01 -0.05; Al 2.11 3.65 -0.05; Al -2.11 -1.22 3.90; Al 2.11 -1.22 3.90; Al 0.00 2.44 3.90; Rh -2.10 -1.21 -4.18; Rh 2.11 -1.21 -4.18; Rh 0.00 2.43 -4.18; Al 2.11 3.65 2.40; Al 4.21 0.01 2.40; Rh 0.00 0.00 4.86; Rh 4.21 0.01 -2.50; Rh 2.11 3.65 -2.50; Rh -4.21 -2.43 -0.76; Rh 4.21 2.44 1.18; Al 0.00 0.00 -5.04; Al 4.21 2.43 -1.53; Rh -4.21 -2.43 3.09; Al -4.21 -2.43 -3.31; Al 0.00 -2.43 5.66; Al -2.11 1.22 5.66; Al 2.11 1.22 5.66; Al 4.21 2.43 3.89; Rh 0.00 -2.43 -5.90; Rh -2.11 1.22 -5.90; Rh 2.11 1.22 -5.90; Rh 4.21 2.43 -4.18; Rh -2.11 -3.65 4.86; Rh -4.21 0.00 4.86; Al -2.10 -3.64 -5.04; Al 2.11 -3.64 -5.04; Al 4.21 0.00 -5.04; Rh -2.11 -1.21 6.54; Rh 2.11 -1.21 6.54; Rh 0.00 2.44 6.54; Al -2.11 -1.21 -6.78; Al 2.11 -1.21 -6.78; Al 0.00 2.44 -6.78; Al 6.31 3.65 -0.05; Al 0.00 0.00 7.40; Al -4.21 -2.43 5.65; Rh 0.00 0.01 -7.58; Rh -4.21 -2.43 -5.90; Al 6.31 3.65 2.40; Rh 6.31 3.65 -2.50; Rh 4.21 2.43 6.54; Al 4.21 2.44 -6.78; Al -2.11 -3.64 7.40; Al 2.11 -3.64 7.40; Al 4.21 0.00 7.40; Rh 0.00 -2.43 8.25; Rh -2.11 1.22 8.26; Rh 2.11 1.22 8.26; Rh -2.11 -3.64 -7.58; Rh 2.11 -3.64 -7.58; Rh 4.21 0.01 -7.58; Rh -6.32 -3.65 4.86; Al 0.00 -2.42 -8.55; Al 2.11 1.22 -8.55; Al -2.11 1.22 -8.55; Al -2.11 -1.21 9.13; Al 2.11 -1.21 9.13; Al 0.00 2.44 9.13; Rh -4.21 -2.43 8.25; Rh -2.11 -1.21 -9.32; Rh 2.11 -1.21 -9.32; Rh 0.00 2.44 -9.32; Al -4.21 -2.42 -8.55; Rh 0.00 0.01 9.94; Al 0.00 0.01 -10.03; Al 4.21 2.44 9.13; Rh 4.21 2.44 -9.32; Rh -2.11 -3.64 9.93; Rh 2.11 -3.64 9.94; Rh 4.21 0.01 9.94; Al -2.11 -3.64 -10.03; Al 2.11 -3.64 -10.03; Al 4.21 0.01 -10.03; Al 0.00 -2.42 10.90; Al 2.11 1.22 10.90; Al -2.11 1.22 10.90; Rh 0.00 -2.42 -11.26; Rh -2.11 1.22 -11.26; Rh 2.11 1.22 -11.26; Rh -2.11 -1.21 11.68; Rh 2.11 -1.21 11.68; Rh 0.00 2.44 11.68; Al -4.21 -2.42 10.90; Rh -4.21 -2.42 -11.26; Al 0.00 0.01 12.39; Rh 4.21 2.44 11.68; Al -2.11 -3.64 12.39; Al 2.11 -3.64 12.39; Al 4.21 0.01 12.39"}, "run_times": ["relaxations with the learned potential PET-MAD, which propose the guest's sites, 3 runs (112 to 128 atoms): 59 to 128 s each on 16 vCPUs (AMD EPYC).", "r²SCAN relaxation, 13 runs (112 to 128 atoms): 83 to 666 s each on 8 vCPUs (AMD EPYC, Intel Xeon).", "r²SCAN single point, with a search for lower electronic states, in the DFT code, 2 runs (112 to 128 atoms): 32 to 43 s each on one H100.", "r²SCAN single point, with a search for lower electronic states, in the DFT code (128 atoms): 216 s on 16 vCPUs (AMD EPYC).", "PBEsol stresses of the perfect crystal, for its lattice, in the DFT code (2 atoms): 10 s on 16 vCPUs (AMD EPYC).", "PBEsol single point, with a search for lower electronic states, in the DFT code (128 atoms): 68 s on 16 vCPUs (AMD EPYC).", "PBEsol single point, with a search for lower electronic states, in the DFT code (128 atoms): 21 s on one H100.", "RPBE stresses of the perfect crystal, for its lattice, in the DFT code (2 atoms): 8 s on 16 vCPUs (AMD EPYC).", "RPBE single point, with a search for lower electronic states, in the DFT code (128 atoms): 76 s on 16 vCPUs (AMD EPYC).", "RPBE single point, with a search for lower electronic states, in the DFT code (128 atoms): 17 s on one H200.", "r²SCAN single point, with a search for lower electronic states, in the DFT code, 3 runs (112 atoms): 751 to 1,054 s each on 8 vCPUs (Intel Xeon).", "PBEsol single point, with a search for lower electronic states, in the DFT code, 4 runs (112 atoms): 294 to 693 s each on 8 vCPUs (AMD EPYC, Intel Xeon).", "RPBE single point, with a search for lower electronic states, in the DFT code, 4 runs (112 atoms): 251 to 572 s each on 8 vCPUs (AMD EPYC, Intel Xeon).", "r²SCAN single point, with a search for lower electronic states, in the DFT code (112 atoms): 47 s on one H200."]}